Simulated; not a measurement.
{"formula": "KVSe2", "space_group": "R-3m", "property": "electric field gradients and quadrupole couplings", "method": {"name": "r²SCAN", "program": "dft", "known_error": "In our tests on 74 crystals, none a known magnet or with a U, 83 quadrupole couplings lay typically 10% from the measured ones, but small ones can be far off, and in four salts with nearly degenerate d orbitals Fe's Mössbauer splittings were mostly 1.6 to 3 times too large."}, "notes": ["The gradients are for atoms at rest. Vzz is the tensor's principal value of largest size. A coupling is the size of eQVzz/h, for the isotope's tabulated quadrupole moment Q (Stone, IAEA, INDC(NDS)-0833, 2021).", "The gradients are those of the magnetic state, whose order, uneven filling of the orbitals or slight distortion can give a site a gradient or an asymmetry that the structure's symmetry forbids. Where it makes a site's atoms differ, the largest is given. An NQR line leaves out the hyperfine field of that order, which would split it.", "The remaining notes are on the crystal's structure and ground state.", "r²SCAN can choose the wrong magnetic order, or give one to a crystal that really has none."], "caution": "The crystal's structure or ground state is in some doubt; see the notes after the results.", "values": {"sites": {"K": {"Vzz_1e21_V_per_m2": -2.45, "asymmetry": 0.0, "isotope": "39K", "quadrupole_coupling_size_MHz": 3.58, "highest_NQR_line_MHz": 1.79}, "V": {"Vzz_1e21_V_per_m2": 7.23, "asymmetry": 0.0, "Vzz_axis": "along c", "isotope": "51V", "quadrupole_coupling_size_MHz": 9.09, "highest_NQR_line_MHz": 1.95}, "Se": {"Vzz_1e21_V_per_m2": -0.97, "asymmetry": 0.0}}}, "structure": {"cell": {"a": 3.865, "c": 22.21}, "sites": [["K", "3a", 0, 0, 0], ["V", "3b", 0, 0, 0.5], ["Se", "6c", 0, 0, 0.2283]], "relaxed_in": "r²SCAN", "starting_structure": "a calculated one from the Alexandria database"}, "ground_state": {"method": "r²SCAN", "program": "dft", "energy_above_hull_meV_per_atom": 32, "magnetic_order": "ferromagnetic", "kind_of_order_is_decided_in_this_method": false}, "notes_on_the_results": {"notes": ["By Löwdin's projections, V's d orbitals hold 3.55 electrons, and dxy + dx²−y² − (dxz + dyz)/2 − dz² is +0.50, with z along the axis of Vzz. These counts move charge from anions to cations, so they compare only between sites with like neighbours, and to about 0.03 electron. A positive imbalance makes Vzz more positive, but uneven p orbitals, which aren't counted, often outweigh it.", "The remaining notes are on the crystal's structure and ground state.", "Learned potentials relaxed some other structures of this formula and put them higher, and DFT didn't calculate them, so one may still be lower.", "The magnetic order is undecided, since the lowest states are too close to rank with confidence.", "The gap depends on the order: in r²SCAN and on the same k-points, another state, with opposed spins and no net moment, has a gap that is 0.05 eV wider.", "Calculated moments can open a gap as narrow as this crystal's in one that is really a metal, as r²SCAN's do in TaSe₂, though a real gap may also be wider."]}, "run_times": {"this_property": ["r²SCAN single point with electric field gradients (4 atoms, 400 k-points, spin-polarised): 97 s on 4 vCPUs (Intel Xeon).", "r²SCAN single point (4 atoms, 400 k-points, spin-polarised): 70 s on 4 vCPUs (Intel Xeon).", "Together these used 11 vCPU-minutes."]}}